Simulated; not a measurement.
{"formula": "In7AlAs8", "space_group": "F-43m", "property": "point defect", "of": {"defect": "Al on In's site", "site": ["In", "4a", 0, 0, 0]}, "method": {"name": "HSE06 supercell at one k-point, with the atoms held where r²SCAN+rVV10 left them after a search in PBEsol, and corrected for its size", "program": "VASP 6.6.1, with our DFT code for the band gap and the permittivities, and pydefect 0.10.1 for the correction", "known_error": "This sort of defect wasn't checked systematically, but donors' levels deeper than 0.1 eV were 0.3 eV from measured ones on average, and anion vacancies' 0.5 eV."}, "notes": ["VASP then ran HSE06 on one of the defect's structures and on the perfect cell, with the atoms held. Those are the states that were stable in r²SCAN or might become so, and the hybrid hasn't tested any other charge. The valence-band top is the perfect cell's highest level, moved by r²SCAN's step from its k-point to the true top, and the gap of 0.7 eV is HSE06's by our DFT code.", "An electron that might trap itself beside it wasn't sought. Only the nearest neighbours are listed, so longer bonds may be left out."], "caution": "The crystal's structure or ground state is in some doubt; see the notes after the results.", "values": {"host_band_gap_eV": 0.69, "stable_charges": [0], "transition_levels": []}, "structure": {"cell": {"a": 12.055}, "sites": [["In", "4a", 0, 0, 0], ["In", "24g", 0.0007, 0.25, 0.25], ["Al", "4b", 0.5, 0.5, 0.5], ["As", "16e", 0.3804, 0.3804, 0.3804], ["As", "16e", 0.875, 0.875, 0.875]], "relaxed_in": "r²SCAN+rVV10", "starting_structure": "an ordered model of a disordered alloy, made by putting other elements into a structure from the Materials Project or the Crystallography Open Database and relaxing it with the learned potential PET-OMat"}, "ground_state": {"method": "r²SCAN+rVV10", "program": "our DFT code", "energy_above_hull_meV_per_atom": 8, "magnetic_order": "none"}, "notes_on_the_results": {"notes": ["Charges from +2 to −2 were calculated, in a supercell of 64 atoms whose images lie 12.1 Å apart. There, at one mean-value k-point, away from Γ, VASP relaxed 13 defect structures with PBEsol, and then, with r²SCAN+rVV10, the best at each charge that the defect held. A relaxation stops, often at its first step in the second functional, once it is predicted to gain under 4 meV more in the first or 8 meV in the second, and that gain is counted. One that runs out of steps may have up to 50 meV left. The size correction (after Kumagai and Oba) uses a static permittivity of 13.7, from our DFT code's perturbation theory with r²SCAN. That functional gives this crystal a direct gap of only 0.43 eV, so the permittivity is a rough one, from a coarse k-mesh that avoids the points of high symmetry. Of two sites it is on the one that is lowest at a charge of 0, by 0.12 eV in PBEsol. Its other charges were started only there, and on another site its levels may differ.", "The defect is neutral at every Fermi level, with no level found in the gap. No positive state was found to be stable in the gap. No negative state was found to be stable in the gap.", "Counting from the valence-band top, the study from r²SCAN+rVV10's energies, in the same gap, has no level in the gap.", "At a charge of 0, it has 4 As at 2.46 Å, where In had 4 As at 2.61 Å.", "The remaining notes are on the crystal's structure and ground state.", "In r²SCAN+rVV10, a gap as narrow as this crystal's is often half the real one, or less."]}, "run_times": {"this_property": ["Our DFT code, r²SCAN single point, 2 runs (16 atoms): 6 s (3×3×3 k-mesh) and 12 s (5×5×5 k-mesh) on 4 vCPUs (AMD EPYC).", "Our DFT code, r²SCAN single point with band energies (16 atoms, 4×4×4 k-mesh, bands at 32 k-points): 15 s on 16 vCPUs (AMD EPYC).", "Our DFT code, r²SCAN single point with band energies, 2 runs (16 atoms, 4×4×4 k-mesh): 10 s (bands at 2 k-points) and 15 s (bands at 4 k-points) on 4 vCPUs (AMD EPYC).", "Our DFT code, HSE06 single point (16 atoms, 4×4×4 k-mesh): 91 s on 16 vCPUs (AMD EPYC).", "Our DFT code, r²SCAN DFPT permittivity and Born charges with their ground state (16 atoms, 3×3×3 k-mesh): 1.9 min on 16 vCPUs (AMD EPYC).", "Our DFT code, r²SCAN DFPT Γ-point phonons with their ground state (16 atoms, 3×3×3 k-mesh): 11 min on 16 vCPUs (AMD EPYC).", "pydefect, finite-size charge corrections, 11 runs: 2 to 3 s each on 4 vCPUs, summing to 28 s.", "Its runs, timed or not, include those on the perfect crystal, and the semilocal search for the defect's structures."]}}